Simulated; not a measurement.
{"formula": "Ca2SnSb4", "space_group": "P-4m2", "property": "electric field gradients and quadrupole couplings", "method": {"name": "r²SCAN+rVV10", "program": "dft", "known_error": "In our tests on 74 crystals, 83 quadrupole couplings of various elements lay typically 10% from the measured ones, and within 25% four times in five, though small ones can be far off."}, "notes": ["The gradients are for atoms at rest. Vzz is the tensor's principal value of largest size. A coupling is the size of eQVzz/h, for the isotope's tabulated quadrupole moment Q (Stone, IAEA, INDC(NDS)-0833, 2021). A site's number counts its element's sites in the structure's order.", "Spin–orbit coupling is left out, which can move the gradients at and beside Sn and Sb. In our tests it moved some heavy elements' by next to nothing, and Bi's in Bi₂Se₃ by over half."], "caution": "Some of these results are doubtful; see the notes after them.", "structure": {"cell": {"a": 4.324, "c": 11.179}, "sites": [["Ca", "2g", 0, 0.5, 0.2752], ["Sn", "1a", 0, 0, 0], ["Sb", "1c", 0.5, 0.5, 0.5], ["Sb", "1d", 0, 0, 0.5], ["Sb", "2g", 0, 0.5, 0.8317]], "relaxed_in": "r²SCAN+rVV10", "starting_structure": "a calculated one from the Alexandria database"}, "values": {"sites": {"Ca": {"Vzz_1e21_V_per_m2": -0.77, "asymmetry": 0.88, "isotope": "43Ca", "quadrupole_coupling_size_MHz": 0.759, "highest_NQR_line_MHz": 0.149}, "Sn": {"Vzz_1e21_V_per_m2": 0.6, "asymmetry": 0.0}, "Sb1": {"Vzz_1e21_V_per_m2": -45.5, "asymmetry": 0.0, "Vzz_axis": "along c", "isotope": "121Sb", "quadrupole_coupling_size_MHz": 597, "highest_NQR_line_MHz": 179}, "Sb2": {"Vzz_1e21_V_per_m2": -36.6, "asymmetry": 0.0, "Vzz_axis": "along c", "isotope": "121Sb", "quadrupole_coupling_size_MHz": 481, "highest_NQR_line_MHz": 144}, "Sb3": {"Vzz_1e21_V_per_m2": -38.1, "asymmetry": 0.08, "Vzz_axis": "at right angles to c", "isotope": "121Sb", "quadrupole_coupling_size_MHz": 500, "highest_NQR_line_MHz": 150}}}, "ground_state": {"method": "r²SCAN+rVV10", "program": "dft", "energy_above_hull_meV_per_atom": 53, "magnetic_order": "none"}, "notes_on_the_results": {"notes": ["By Löwdin's projections, Sb1's p orbital along the axis of Vzz holds 1.52 electrons, and the two across it 0.99 each on average; Sb2's p orbital along the axis of Vzz holds 1.47 electrons, and the two across it 1.01 each on average; Sb3's p orbital along the axis of Vzz holds 1.53 electrons, and the two across it 1.10 each on average. These counts move charge from anions to cations, so they compare only between sites with like neighbours, and to about 0.03 electron. In our tests such counts followed large changes of a gradient, but not always those of about 10%.", "At Ca and Sn, a coarser mesh of k-points may change the gradient by up to a quarter, or by 0.04 × 10²¹ V/m² where it is small.", "Where the asymmetry is near 1, Vzz's sign and axis say little."]}, "run_times": {"this_property": ["r²SCAN+rVV10 single point with electric field gradients, 2 runs (7 atoms): 13 s (968 k-points) and 21 s (1,960 k-points) on 16 vCPUs (AMD EPYC).", "r²SCAN+rVV10 single point (7 atoms, 384 k-points): 43 s on 4 vCPUs (Intel Xeon).", "Together these used 12 vCPU-minutes."]}}